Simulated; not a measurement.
{"film": "amorphous In–Ga–Zn oxide (In:Ga:Zn = 4:2:3)", "defect": "one added H", "method": "Plane-wave PAW DFT in VASP 6.6.1, with the potentials In_d, Ga_d_GW, Zn, O and H, at 450 eV, in a periodic amorphous cell of about 72 metal atoms, made self-consistent at the one k-point (¼, ¼, ¼). Each run begins with a rough one in PBEsol, which in a charged cell gives a BRMIX warning, as it starts from neutral atoms. Every run is a single point at a structure that r²SCAN relaxed in our DFT code, in a cell that a learned potential had quenched. A defect's structure is a minimum from a search about one site. It needn't be the lowest there, nor its charge the stable one. The cell has one defect for about 100 O, and a uniform background cancels any charge. Its O are matched to the perfect film's by the least movement, which also names any vacant site, and a distance from the defect is from the nearest of that site and its H. r²SCAN and LAK are meta-GGAs, and HSE06 is a screened hybrid. A shift is a core electron's binding energy, as XPS sees it, less its element's mean in the perfect cell. An initial-state shift has no hole, and is that of the depth of r²SCAN's 1s level, for the metals too. A shift with the hole comes from the cost in total energy of taking an electron from one atom's O 1s, In 3d, Ga 2p or Zn 2p shell and out of the cell, while the valence electrons relax, without spin, and the atoms and the other core electrons are held. That cost less the 1s level's depth is set against its mean over eight O, or two atoms of that metal, drawn at random from the perfect cell, and the difference is added to the initial-state shift. A defect's cell is aligned with the perfect one on the levels of the half of the atoms that lie furthest from the defect. The atoms described are any hydroxyl's O, the nearest metal to any H on metal and, where electrons are trapped, the nearby metal or pair of metals whose spheres gain most s electrons in r²SCAN. Beside an H, those must also match the metals that hold the electrons in our DFT code. If that leaves no O or no metal, the most changed one is added, which is that within 4 Å whose 1s level the defect moves most, up or down. In, Ga and Zn count as bonded to O within 2.65, 2.35 and 2.5 Å, and to H within 2.45, 2.2 and 2.25, and H to O within 1.3.", "film's_making": "The film is modelled by 6 cubic, periodic and stoichiometric cells of 168 atoms, with no surface and no hydrogen of their own. A learned potential cooled each from a melt, at 10 K/ps from 1,900 to 700 K, at no pressure. 2 more of this film's cells were dropped for beginning to crystallise. r²SCAN relaxed the cells to zero pressure, though a cube keeps a shear stress of about 1 GPa, and aged them: it put a vacancy (neutral, and +2) or a proton at each O, or a hydride beside each metal atom, relaxed, undid that and relaxed again, and kept any form that was over 0.04 eV lower with no O–O or metal–metal bond. A wider search can still find lower ones. A sputtered or ALD film isn't made so, and its structure may differ.", "known_errors": "An initial-state shift can have the wrong sign beside a defect: in our first 450 or so defects, r²SCAN's hole added 0.4 to 1.0 eV at a hydroxyl, and took 0.3 to 1.0 eV from a metal with trapped electrons, 0.2 ± 0.1 from a hydride's metal and 0.1 ± 0.2 from an O beside a vacancy. Beside a charged defect that was alone, with no free carriers, the shifts would be roughly 0.2 eV higher for each positive charge and lower for each negative one, which can be 100% of them, and that isn't added. The few drawn atoms leave the zero of the shifts with a hole unsure by about 0.04 eV, or 8% of a shift of 0.5 eV. In five defects' cells, a cutoff of 600 eV or four k-points moved r²SCAN's shifts by at most 0.01 eV, or 2% of their mean size. Between gases, such shifts were within about 5% of those of PySCF with all electrons, though each metal had only two or three gases. No larger cell was tried, and no second code has repeated a film.", "lab_check": "Against hydroxyls' measured O 1s shifts in eight crystalline hydroxides and oxyhydroxides, r²SCAN's were 14% (0.16 eV) off on average, mostly too small, which passes our bar of 25%. LAK's and HSE06's were 12% off. In amorphous InGaZnO₄, ZnGa₂O₄ and ZnAl₂O₄, seven separations of O 1s from a metal's line, less the same in that metal's own oxide, were 92% (0.23 eV) off in r²SCAN, which misses that bar, though the sources themselves scatter by 0.1 to 0.3 eV. The shifts of metal–metal bonds in GaSe and InSe had the right sign and were 33% too small, but are too few for a test. No shift at a vacancy or a hydride was checked.", "series": "XPS shifts: added H atoms in amorphous In–Ga–Zn oxide (In:Ga:Zn = 4:2:3)", "cell": {"name": "cell 5, site 151", "atoms_with_no_defect": "In32 Ga16 Zn24 O96", "side_Å": 12.91, "film's_density_g/cm³": 6.04}, "charge": "−1", "hydrogen_is": "a hydroxyl", "atoms_within_4_Å_of_the_defect_or_described_below,_by_their_numbers_in_this_cell,_xyz_in_Å": "H 168: 0.00 0.00 0.00; O 161: 0.57 0.50 0.60; O 144: -1.13 -1.17 -1.14; Zn 48: -1.11 -0.31 2.07; Zn 58: 1.26 1.93 -0.66; O 119: -0.20 1.50 -1.86; O 109: -2.24 0.58 0.79; Ga 41: -0.22 -0.20 -2.46; Zn 59: 2.32 -0.02 1.23; Ga 43: -2.72 -0.32 -0.69; In 24: -0.55 -2.82 0.08; O 151: -1.68 -2.16 1.75; O 116: 1.38 -1.02 -2.81; O 164: 2.51 1.94 1.49; O 148: 3.43 -0.76 -0.40; O 106: 0.02 -0.32 3.67; In 31: 1.28 -2.64 2.31; In 18: 2.52 -2.36 -1.58; Zn 64: -1.52 2.85 -2.23; O 101: 0.71 -3.63 -1.43; O 110: 2.85 2.01 -1.91", "about_this_form": ["In r²SCAN this form's highest filled level lies over the conduction edge or within 0.3 eV of it, so in a larger cell the band may take its electrons.", "Its H is bonded as at charge +1, and metals nearby trap the two further electrons. Except in Ga-rich films with no In, such forms nearly always lie over their site's form at +1 in HSE06, even with the Fermi level at the conduction edge."], "atoms": [{"line": "O 1s of atom 161", "is": "a hydroxyl's O", "neighbours_(and_how_many_O_each_metal_has)": "Zn at 1.93 Å (4 O), Zn at 2.02 Å (5 O), Zn at 2.38 Å (5 O); H at 0.971 Å", "from_the_defect_Å": 0.97, "in_the_perfect_film": "Zn at 1.94 Å (4 O), Zn at 2.06 Å (4 O), In at 2.15 Å (5 O), In at 2.21 Å (5 O)", "moved_from_there_Å": 1.97, "initial-state_shift_in_r²SCAN_eV": 0.52, "of_which_the_change_from_the_perfect_film_eV": 0.44, "shift_with_the_hole_eV": {"r²SCAN": 1.04, "LAK": 1.12, "HSE06": 0.99}}, {"line": "In 3d of atom 31", "is": "a metal with a share of the trapped electrons", "neighbours": "O at 2.17, 2.21 and 2.27 Å; nearest metal In at 2.89 Å", "from_the_defect_Å": 3.73, "in_the_perfect_film": "O at 2.12, 2.14, 2.15, 2.16 and 2.36 Å; nearest metal Zn at 2.98 Å", "moved_from_there_Å": 0.43, "s_electrons_gained_in_r²SCAN": 0.18, "initial-state_shift_in_r²SCAN_eV": 0.56, "of_which_the_change_from_the_perfect_film_eV": 0.01, "shift_with_the_hole_eV": {"r²SCAN": -0.29, "LAK": -0.3, "HSE06": -0.37}}, {"line": "In 3d of atom 24", "is": "a metal with a share of the trapped electrons", "neighbours": "O at 2.12, 2.13, 2.13 and 2.14 Å; nearest metal In at 2.89 Å", "from_the_defect_Å": 2.88, "in_the_perfect_film": "O at 2.08, 2.09, 2.10, 2.14 and 2.21 Å; nearest metal Zn at 2.98 Å", "moved_from_there_Å": 0.11, "s_electrons_gained_in_r²SCAN": 0.06, "initial-state_shift_in_r²SCAN_eV": 0.13, "of_which_the_change_from_the_perfect_film_eV": 0.31, "shift_with_the_hole_eV": {"r²SCAN": -0.46, "LAK": -0.54, "HSE06": -0.53}}], "other_atoms_within_4_Å": {"columns": "the atom (and its neighbours), its distance from the defect in Å, its initial-state shift in r²SCAN, and the change in that from the perfect film, in eV", "rows": ["O 144 (InGa2) 1.99 0.12 0.30", "Zn 48 (5 O, was 4 O) 2.36 -0.17 0.23", "Zn 58 (5 O, was 4 O) 2.40 0.23 -0.49", "O 119 (GaZn2) 2.40 -0.50 -0.57", "O 109 (GaZn2) 2.44 -0.84 -0.33", "Ga 41 (4 O) 2.48 -0.24 0.02", "Zn 59 (4 O) 2.63 0.25 -0.27", "Ga 43 (4 O) 2.82 -0.02 -0.05", "O 151 (In2Zn) 3.25 -0.42 0.24", "O 116 (In2Ga) 3.29 0.24 0.12", "O 164 (GaZn3) 3.51 0.26 -1.15", "O 148 (In3Zn) 3.54 0.12 -0.17", "O 106 (GaZn2) 3.69 -0.45 -0.04", "In 18 (5 O) 3.80 0.07 -0.10", "Zn 64 (4 O) 3.92 -0.24 -0.18", "O 101 (In4) 3.96 0.18 -0.18", "O 110 (InGaZn2) 3.97 0.18 -0.10"]}, "initial-state_shifts_in_r²SCAN_of_the_cell's_95_O_other_than_a_hydroxyl's": {"mean_change_from_the_perfect_film_of_the_10_within_4_Å_eV": -0.19, "greatest_eV": {"here": 0.79, "at_the_same_sites_in_the_perfect_film": 1.41}, "number_over_+0.8_eV": {"here": 0, "at_the_same_sites_in_the_perfect_film": 3}}, "rough_addition_to_the_shifts_beside_the_defect_if_it_were_alone,_with_no_background_or_free_carriers,_as_a_point_charge_in_the_film's_calculated_static_permittivity_eV": -0.2, "mean_seconds_for_one_hole_on_16_vCPUs,_with_the_last_two_starting_from_r²SCAN's_orbitals": {"the start in PBEsol": 282, "r²SCAN": 455, "LAK": 528, "HSE06": 2833}, "run_times": ["r²SCAN ground state, with core levels and field gradients, in VASP, 2 runs (168 to 169 atoms): 642 to 657 s each on 16 vCPUs (AMD EPYC, Intel Xeon).", "single points with a core hole in r²SCAN, then LAK, then HSE06, in VASP, 3 runs (169 atoms): 3,733 to 4,547 s each on 16 vCPUs (AMD EPYC, Intel Xeon).", "LAK ground state, with core levels and field gradients, in VASP (169 atoms): 661 s on 16 vCPUs (Intel Xeon).", "HSE06 ground state, with core levels and field gradients, in VASP (169 atoms): 2,994 s on 16 vCPUs (Intel Xeon)."]}